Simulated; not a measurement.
{"film": "amorphous In–Zn oxide (In:Zn = 5:1)", "defect": "one added O", "series": "Added O atoms in amorphous In–Zn oxide (In:Zn = 5:1), from site to site", "method": "Plane-wave PAW DFT in our DFT code, at the one k-point (¼, ¼, ¼) and at the film's own fixed lattice. r²SCAN found the structures, with the middle of a smooth cutoff at 330 eV in the searches and then at 540 eV. HSE06, DD-PBE0 and HISS are single points at those structures, at 510 eV. DD-PBE0 has 1/ε∞ = 0.244 of exact exchange, by the film's calculated ε∞, and HISS is a double range-separated hybrid. An even number of electrons was relaxed without spin, and then tested for a lower magnetic state in r²SCAN, but in the hybrids only at a peroxide's saddles with a narrow gap. \"HSE06, relaxed\" is no single point, but has each structure converged again in HSE06. At each charge DFT relaxed starting structures about the site. Where a first round of those gave a form of the wanted sort, with an even number of electrons, a learned potential proposed more. The lowest form of that sort was taken, which needn't be the lowest in the cell. Where hops were searched, it then settled, step by step, into any lower minimum that it reaches with its charge kept, either over less than 0.2 eV or, if that minimum is no hop away, by a way no higher than its lowest hop. The film wasn't annealed about it. At −2 the added O is an oxide ion like the rest, and is taken to be the one that is left over when all O are matched to the perfect film's sites by the least movement. At 0 two O are bonded, as a peroxide. The first starts lay within about 3.5 Å of the chosen O, and were followed wherever they relaxed to. The charge −1, which has one hole within 4.2 Å of the added O, was searched from their forms. A single hole counts as trapped if two atoms have at least 0.45 of its spin in r²SCAN, by Hirshfeld's moments. r²SCAN tends to spread a hole, and to distort the film too little about it. It may find none where a hybrid would, and the hybrids' single points may bind one too weakly. That, or a missed form, would make the correlation energy U too low. So a hole was also relaxed in HSE06 directly, with the metals pushed back from one O near the defect, and the spin set there. It began from r²SCAN's lowest minimum, or from the form with no hole, and r²SCAN's starts may include its result. In \"HSE06, relaxed\", levels and comparisons between sites take the lower of the two forms, unless that hole went over 4.2 Å away. Where it's over 0.1 eV the lower, those comparisons leave out the other methods' values that involve this charge, as a film's means always do. They leave out those values in every method where HSE06's hole didn't stay at the defect, and r²SCAN's lies over 0.2 eV above one that spread or went elsewhere. A formation energy has the Fermi level at the same method's conduction edge, counts O from ½O₂ at rest, and has Kumagai and Oba's correction for a charge's images. A level (q/q′) is the Fermi level at which those charges' lowest forms tie. Unless they say otherwise, levels are counted from the same method's conduction edge in the perfect cell, with its atoms at rest, so a positive one is in the band. The valence edge is that cell's highest filled level, and a level under it means that the holes would rather be in the band. Two charges' forms may lie at different places, and what is calculated from both then includes the energy of that move. The edges are from a 2×2×2 mesh through Γ. Electrons that spread over more than a quarter of the atoms are the band's, and give no value. Atoms' charges and spins, lengths and harmonic wavenumbers are r²SCAN's, the last with all but the defect's own atoms held. A free energy adds the ideal gases, those atoms' modes and an O₂'s spin states, less the chosen O's three modes for each O of the film that those atoms include or replace, and no other change in the film's vibrations or edges. To see whether the glass itself had relaxed, each of r²SCAN's forms was undone and relaxed, which can miss a gain. A form one hop away wasn't, and may include one. It's the end of a hop that was recorded, and others may end lower. In, Ga and Zn count as bonded to O, F or N within 2.65, 2.35 and 2.5 Å, and to Cl within 0.35 more. Two anions are bonded within 2.1 Å, or 2.3 with Cl. A metal's count of O leaves out an added O₂. Its bond to O is broken or made if it passes that length by 0.15 Å on both sides. Coordinates are in Å from the middle of the defect's anions, or from the O that has most of a lone hole, as are a form's distances to the chosen site and to other forms. The film's change leaves out any atom that is added or taken out, with its bonds.", "film's_making": "The film is modelled by 7 cubic, periodic and stoichiometric cells of 174 atoms, with no surface and no hydrogen of their own. A learned potential cooled each from a melt, at 30 K/ps from 1,900 to 700 K, at no pressure. Most compositions were cooled more slowly, but those like this one then tend to crystallise. 1 more of this film's cells was dropped for beginning to crystallise. r²SCAN relaxed the cells to zero pressure, though a cube keeps a shear stress of about 1 GPa, and aged them: it put a vacancy (neutral, and +2) or a proton at each O, or a hydride beside each metal atom, relaxed, undid that and relaxed again, and kept any form that was over 0.04 eV lower with no O–O or metal–metal bond. A wider search can still find lower ones. A sputtered or ALD film isn't made so, and its structure may differ.", "known_errors": "At 30 sites of ten such defects in three compositions, r²SCAN's search was repeated with up to twice the starts and other random shakes. Of their 55 forms, 51 kept their energy within 0.05 eV. The other four differed by 0.3 to 0.5 eV (20 to 35% of r²SCAN's mean gap), two each way, so a search can miss a lower form. In cells four times as large, relaxed again in r²SCAN at the lower cutoff and with no new search, 55 formation energies moved by 0.13 eV, and 39 levels by 0.12 (root mean squares; both about 9% of that gap). Those of charged added O, of two holes and of two trapped electrons moved by up to 0.5. At the same structures, 16 r²SCAN levels differed in VASP by 0.04 eV, and 47 formation energies by 0.08 (root mean squares; 3 and 6% of that gap). From each method's conduction edge, 27 two-electron levels of added O, and of N, F or Cl in an O's place, lay on average 0.60 eV higher in r²SCAN than in the RPA with G₀W₀'s edge, and 0.42 higher in HSE06 (20 and 14% of G₀W₀'s gap). DD-PBE0's and HISS's differed from the RPA's by 2 and 4% of it (root mean squares).", "lab_check": "No energy or level of this defect in an amorphous film was compared with a measurement, so those and their trends with composition are unchecked. We found no sound measured energy of a peroxide of In, Ga or Zn. In crystals, the enthalpies of making Li₂O₂, SrO₂ and BaO₂ from their metals' oxides and O₂ were compared with measured ones, at 298 K and with r²SCAN's harmonic modes. HSE06's were too high by 0.29 eV for each added O (a root mean square; 49% of their size), which misses our bar of 0.2 eV, DD-PBE0's by 49%, HISS's by 41% and r²SCAN's by 27%. HSE06's changes between metals were off by 17% of the measured changes, within our bar of 50%. HSE06's gap of amorphous InGaZnO₄ is 21% under measured ones, and DD-PBE0's and HISS's are 8 to 9% over.", "cell": {"atoms": "In60 Zn12 O102", "side_Å": 13.25, "film's_density_g/cm³": 6.63}, "site": "cell 4, site 76, an O that was chosen at random, apart from its cell's others", "cell's_gap_eV": {"r²SCAN": 0.75, "HSE06": 1.75, "DD-PBE0": 2.38, "HISS": 2.64, "HSE06, relaxed": 1.83}, "calculated_static_permittivity_in_the_correction": 15.4, "charges": [{"charge": "0", "starting_structures": "45", "it_is": "a peroxide ion", "bonds": ["O–O at 1.485 Å"], "its_anions": [{"atom": "O", "its_metals_(and_how_many_O_each_has)": "In at 2.16 Å (6 O), In at 2.24 Å (5 O)", "Bader_charge_e": -0.72}, {"atom": "O", "its_metals_(and_how_many_O_each_has)": "In at 2.16 Å (6 O), In at 2.28 Å (6 O)", "Bader_charge_e": -0.71}], "from_the_chosen_site_Å": 3.5, "film's_change": {"furthest_move": "O by 0.47 Å", "bonds_broken": "1 In–O"}, "atoms_within_3.5_Å_xyz": "O 0.55 -0.43 -0.25; O -0.55 0.43 0.25; In 0.71 -1.66 1.51; In -1.82 0.81 -1.46; In 1.73 0.96 -1.56; In -2.44 -0.31 1.30; O -0.08 1.56 -2.31; O -0.93 -0.79 2.75; O 2.20 2.15 0.03; O -1.01 -2.85 0.98; O 1.83 -0.20 2.62; O -2.75 1.66 0.43; O 2.08 -1.15 -2.23; O -3.20 -0.79 -0.68; O -1.63 -0.72 -2.97; In 0.19 -1.66 -3.04", "its_own_atoms'_wavenumbers_cm⁻¹": [864, 497, 425, 334, 263, 186], "formation_energy_eV": {"r²SCAN": 0.44, "HSE06": 0.6, "DD-PBE0": 0.59, "HISS": 0.5, "HSE06, relaxed": 0.6}, "to_add_for_a_free_energy_eV": {"against": "0.2 bar of O₂"}}, {"charge": "−1", "starting_structures": "8, of which 6 trapped their charge on other atoms", "its_anions": [{"atom": "O", "its_metals_(and_how_many_O_each_has)": "In at 2.25 Å (6 O), In at 2.34 Å (6 O), In at 2.35 Å (6 O)", "Bader_charge_e": -0.92, "spin": 0.66}], "atoms_with_at_least_0.1_of_the_hole's_spin": [{"atom": "O", "its_metals_(and_how_many_O_each_has)": "In at 2.25 Å (6 O), In at 2.34 Å (6 O), In at 2.35 Å (6 O)", "Bader_charge_e": -0.92, "spin": 0.66, "is_the_defect's_own_atom": true}, {"atom": "O", "its_metals_(and_how_many_O_each_has)": "In at 2.14 Å (5 O), In at 2.15 Å (6 O), In at 2.22 Å (6 O)", "Bader_charge_e": -1.14, "spin": 0.27, "from_the_first_Å": 2.46, "is_the_defect's_own_atom": false}], "from_the_chosen_site_Å": 5.49, "film's_change": {"furthest_move": "O by 0.97 Å", "move_over_0.5_Å": "1 O and 1 In", "bonds_broken": "1 In–O", "bonds_made": "1 In–O"}, "atoms_within_3.5_Å_xyz": "O 0.00 0.00 0.00; In 1.26 -1.03 -1.56; In -0.97 -1.94 0.87; In -0.87 1.06 1.91; O -1.91 -0.09 -1.54; O -0.12 -0.83 2.58; O -0.21 -2.50 -1.05; O -2.44 -0.31 1.29; O 1.43 0.98 -2.26; In 1.33 2.46 -0.73; O 0.32 2.68 1.13; O 2.47 -1.68 0.19; In 1.81 -1.55 2.15; In -0.71 1.12 -2.96; O 3.19 1.40 0.13", "formation_energy_eV": {"r²SCAN": 0.38, "HSE06": 0.72, "DD-PBE0": 0.42, "HISS": 0.28, "HSE06, relaxed": 0.62}, "of_which_the_images'_correction_in_r²SCAN_eV": 0.06, "the_hole_as_it_relaxed_in_HSE06_directly,_with_that_method's_lengths_and_spins": {"its_anions": [{"atom": "O", "its_metals_(and_how_many_O_each_has)": "In at 2.28 Å (6 O), In at 2.37 Å (6 O), In at 2.40 Å (6 O)", "spin": 0.81}], "atoms_with_at_least_0.1_of_the_hole's_spin": [{"atom": "O", "its_metals_(and_how_many_O_each_has)": "In at 2.28 Å (6 O), In at 2.37 Å (6 O), In at 2.40 Å (6 O)", "spin": 0.81, "is_the_defect's_own_atom": true}, {"atom": "O", "its_metals_(and_how_many_O_each_has)": "In at 2.11 Å (5 O), In at 2.12 Å (6 O), In at 2.20 Å (6 O)", "spin": 0.14, "from_the_first_Å": 2.56, "is_the_defect's_own_atom": false}], "from_the_chosen_site_Å": 5.42, "from_the_other_charges'_forms_Å": {"0": 6.7, "−2": 0.6}, "film's_change": {"furthest_move": "O by 0.91 Å", "move_over_0.5_Å": "1 O and 1 In", "bonds_broken": "2 In–O", "bonds_made": "2 In–O"}, "formation_energy_eV": {"HSE06, relaxed": 0.62}}}, {"charge": "−2", "starting_structures": "39", "it_is": "an oxide ion", "its_anions": [{"atom": "O", "its_metals_(and_how_many_O_each_has)": "In at 2.15 Å (6 O), In at 2.24 Å (6 O), In at 2.25 Å (6 O), In at 2.36 Å (6 O)", "Bader_charge_e": -1.3}], "from_the_chosen_site_Å": 5.41, "film's_change": {"furthest_move": "O by 0.98 Å", "move_over_0.5_Å": "1 O and 1 In", "bonds_broken": "1 In–O", "bonds_made": "1 In–O"}, "atoms_within_3.5_Å_xyz": "O 0.00 0.00 0.00; In 0.90 -0.78 -1.80; In -1.39 -1.70 0.44; In -1.19 1.21 1.49; In 1.28 -1.17 1.60; O -0.67 -0.71 2.34; O 2.25 -1.56 -0.21; O -0.62 -2.26 -1.50; O -2.83 -0.07 0.82; O -0.09 2.91 0.69; O 0.99 1.17 -2.63; In 0.93 2.69 -1.14; O -2.42 0.10 -2.06; O 2.83 1.62 -0.29; O 0.15 -3.08 1.37; O 2.29 0.53 2.44", "its_own_atoms'_wavenumbers_cm⁻¹": [521, 359, 310], "formation_energy_eV": {"r²SCAN": -0.1, "HSE06": -0.07, "DD-PBE0": -0.64, "HISS": -1.01, "HSE06, relaxed": -0.17}, "of_which_the_images'_correction_in_r²SCAN_eV": 0.32, "to_add_for_a_free_energy_eV": {"against": "0.2 bar of O₂", "100 °C": 0.38}}], "between_the_charges'_forms_in_r²SCAN_Å": {"0 and −1": 6.8, "0 and −2": 6.4, "−1 and −2": 0.6}, "levels_from_the_conduction_edge_eV": {"(0/−2)": {"r²SCAN": -0.27, "HSE06": -0.34, "DD-PBE0": -0.62, "HISS": -0.75, "HSE06, relaxed": -0.39}, "(0/−1)": {"r²SCAN": -0.06, "HSE06": 0.12, "DD-PBE0": -0.17, "HISS": -0.23, "HSE06, relaxed": 0.02}, "(−1/−2)": {"r²SCAN": -0.48, "HSE06": -0.79, "DD-PBE0": -1.07, "HISS": -1.28, "HSE06, relaxed": -0.8}}, "those_levels_over_the_valence_edge_eV": {"(0/−2)": {"r²SCAN": 0.48, "HSE06": 1.42, "DD-PBE0": 1.76, "HISS": 1.89, "HSE06, relaxed": 1.44}, "(0/−1)": {"r²SCAN": 0.69, "HSE06": 1.87, "DD-PBE0": 2.21, "HISS": 2.42, "HSE06, relaxed": 1.85}, "(−1/−2)": {"r²SCAN": 0.27, "HSE06": 0.96, "DD-PBE0": 1.32, "HISS": 1.36, "HSE06, relaxed": 1.03}}, "correlation_energy_U,_the_second_electron's_level_less_the_first's_eV": {"r²SCAN": -0.42, "HSE06": -0.91, "DD-PBE0": -0.89, "HISS": -1.06, "HSE06, relaxed": -0.82}, "stablest_of_these_charges_at_the_conduction_edge,_before_any_hop": {"r²SCAN": "−2", "HSE06": "−2", "DD-PBE0": "−2", "HISS": "−2", "HSE06, relaxed": "−2"}, "those_methods_agree_on_it": true, "repeats": [{"method": "Exact exchange with RPA correlation in our DFT code, on r²SCAN's orbitals, with a screening cutoff of 200 eV and at the same k-point and structures. The program warns of so coarse a mesh, but in one InGaZnO₄ cell a 2×2×2 one moved a level and two barriers of vacancies or H by under 0.01 eV (about 1% of a barrier). The gap and the edge are G₀W₀'s, on r²SCAN, with a 2×2×2 mesh and a screening cutoff of 100 eV, and the images' correction is r²SCAN's.", "cell's_gap_eV": 2.0, "level_(0/−2)_from_the_conduction_edge_eV": -0.7}], "notes": ["At charge −1, the film doesn't go back once the defect is undone, but in r²SCAN stays 0.09 eV over where it began.", "At charge −2, the film doesn't go back once the defect is undone, but in r²SCAN stays 0.09 eV over where it began."], "note_on_the_runs": "A run of rough relaxations has up to four, with the time of all and the steps of the longest.", "run_times": ["rough r²SCAN relaxations of a search, in our DFT code, 34 runs (174 to 175 atoms): 175 to 2,130 s each on 4 vCPUs (AMD EPYC, Intel Xeon).", "relaxations with a learned potential, and not DFT, 2 runs (175 atoms): 7 to 8 s each on one shared H100.", "r²SCAN relaxation and single point, in our DFT code, 5 runs (174 to 175 atoms): 309 to 652 s each on 8 vCPUs (AMD EPYC 9755).", "single points in HSE06, DD-PBE0, HISS, with the search for lower states, in our DFT code, 3 runs (175 atoms): 40 to 94 s each on one H100.", "HSE06 relaxation and single point, in our DFT code, 4 runs (175 atoms): 24 to 71 s each on one H100.", "r²SCAN force constants by finite differences, in our DFT code, 3 runs (174 to 175 atoms): 222 to 674 s each on 8 vCPUs (AMD EPYC, AMD EPYC 9755).", "the molecule O₂ in each method, in our DFT code (2 atoms): 76 s on one H200.", "single point with r²SCAN, then GW, in our DFT code (174 atoms): 48 s on one H100.", "single point with r²SCAN, then the RPA, in our DFT code, 2 runs (175 atoms): 331 s each on one H100.", "rough r²SCAN relaxations of a search, in our DFT code (174 atoms): 12 s on one H200.", "r²SCAN relaxation and single point, in our DFT code (174 atoms): 16 s on one H200.", "single points in HSE06, DD-PBE0, HISS, with the search for lower states, in our DFT code (174 atoms): 54 s on one H200.", "HSE06 relaxation and single point, in our DFT code (174 atoms): 27 s on one H200.", "single points in r²SCAN, HSE06, DD-PBE0, HISS, with the search for lower states, in our DFT code (174 atoms): 130 s on one H200.", "single points in HSE06, with the search for lower states, in our DFT code (174 atoms): 44 s on one H200."]}